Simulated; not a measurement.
{"formula": "Y6Sb2As3Te", "space_group": "C2/m", "property": "optical response and colour of a metal", "method": {"name": "r²SCAN+rVV10", "program": "dft", "known_error": "In our tests on 21 metals, its reflectance near 633 nm missed the measured one by 4 percentage points in the median, but by 19 to 28 in copper, TiN and AuAl₂, and in an earlier test by 38 in VN."}, "notes": ["The spectrum is that of independent particles, without local fields or spin–orbit coupling. The free electrons' damping isn't calculated, but taken as 0.1 eV. The transitions between bands are smeared by 0.1 eV, and their lifetimes, which would smooth peaks and dips, are left out.", "A reflectance is a flat surface's at normal incidence, and the colour is that of its mirror reflection in daylight. They and ε are means over polarisations. The film is free-standing and has that mean ε, and the sunlight is AM1.5G. The sphere is far smaller than the wavelength, and a value for a range is a mean over photon energy.", "The lowest plasmon is taken as the first energy at which ε₁ rises through zero with an ε₂ under 2, or under 5 if that zero is sharp. The strongest peak of energy loss can lie far higher."], "structure": {"cell": {"a": 18.494, "b": 4.215, "c": 8.496, "beta": 103.83}, "sites": [["Y", "4i", 0.1635, 0, 0.0924], ["Y", "4i", 0.1731, 0, 0.5755], ["Y", "4i", 0.4961, 0, 0.7668], ["Sb", "4i", 0.3342, 0, 0.1683], ["As", "2a", 0, 0, 0], ["As", "4i", 0.3347, 0, 0.6663], ["Te", "2c", 0, 0, 0.5]], "relaxed_in": "r²SCAN+rVV10", "starting_structure": "a calculated one from the Alexandria database"}, "values": {"unscreened_plasma_energy_of_free_electrons_eV": 3.15, "least_unscreened_plasma_energy_over_polarisations_eV": 3.01, "polarisation_of_plasmon_and_onset": "none, as they are those of the mean ε", "lowest_plasmon_eV": 0.84, "interband_onset_eV": null, "width_of_clear_window_above_plasmon_eV": 0.18, "reflectance_percent": {"450 nm": 35, "550 nm": 35, "633 nm": 36, "650 nm": 36}, "permittivity_at_633_nm": {"ε1": 9.6, "ε2": 9.1}, "interband_ε2": {"0.5 eV": 0.75, "0.75 eV": 0.39, "1 eV": 0.85, "1.25 eV": 3.9, "1.5 eV": 7.5, "2 eV": 9.1, "3 eV": 9.9, "5 eV": 9.6}, "colour_CIELAB": {"L*": 66, "a*": 0, "b*": 0, "C*": 0}, "sunlight_absorbed_by_an_opaque_piece_percent": 63, "daylight_through_a_10_nm_film_percent": 40, "width_of_hyperbolic_range_eV": 0.0, "absorption_of_a_small_sphere_in_water_um2_per_um3": {"400 to 700 nm": 11, "700 to 1350 nm": 3.8}, "mean_interband_ε2_from_800_to_2500_nm": 2.6}, "ground_state": {"method": "r²SCAN+rVV10", "program": "dft", "energy_above_hull_meV_per_atom": 9, "magnetic_order": "none"}, "notes_on_the_results": {"notes": ["The free electrons' plasma energy is 3.15 eV (3.3 along b, 3.2 at 40° from c and 3.0 at 26° from a). With the transitions between bands, the lowest plasmon lies at 0.84 eV, where the mean ε₁ rises through zero and ε₂, with the free electrons' part, is 2.1. With such a loss a zero counts only if its width is under a fifth of its energy, and this one's width is 0.10 eV, which depends on the assumed damping.", "Up to 8 eV, the mean ε₂ of the transitions between bands has a local peak of 11 at 3.7 eV. It is already over 1 at 0.3 eV, the lowest energy that is looked at, so no onset is given. But it falls under 1 higher up. Counting only energies below 5 eV, it stays there longest from 0.47 eV, and that stretch ends at 1.02 eV. It stays under 1 from the plasmon up to 1.02 eV, which is a clear window of 0.18 eV.", "At 633 nm, depending on the polarisation, the reflectance runs from 34 to 38%, a contrast of 4 points.", "Between 0.5 and 5 eV, a small sphere of it in water absorbs with its most prominent peak at 0.77 eV, where its cross-section for each volume is 29 μm² per μm³ and ε is −3.6 + 2.6i for the polarisation that absorbs most. By 5 eV that cross-section has risen further, to 43. The sphere's plasmon needs ε₁ near −3.5 and a small ε₂.", "From 5.33 eV to 5.46 eV, ε₁ is negative for one polarisation and positive for another. But to count as hyperbolic it has to be larger in size than ε₂ in both, and no such range is 0.05 eV wide. Within that stretch it comes nearest at 5.40 eV, where ε is −0.26 + 9.0i at 29° from a and 0.33 + 9.7i along b."]}, "run_times": {"this_property": ["r²SCAN+rVV10 single point with independent-particle optics (12 atoms, 200 k-points, 100-point k-mesh for the optics, 198 bands, k·p interpolation between the k-points): 71 s on 16 vCPUs (AMD EPYC)."]}}